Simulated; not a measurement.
{"series": "The ions of ZrCpBrₙ, in the gas", "what_changes": "the number of Br ligands, n", "about": "These values are gathered from the members' own records, and the series may have further members that aren't given here. A pair of members is compared in the methods that have both. The methods disagree on it if two put it in opposite orders, each by more than any stated margin, and it's otherwise too close to tell if one is within that margin. Signs are counted likewise. A percentage is null where the mean size is within the margin. Agreement between methods doesn't show that they're right.", "quantities": [{"quantity": "the vertical ionisation energy, in eV", "methods_and_checks": ["Single points in PySCF, in a triple-zeta basis with diffuse functions (quadruple zeta for CCSD(T)), on ωB97X-D3(BJ) structures, with a shared spin–orbit shift and, unless the value is vertical, zero-point energy. A member may never have been made. The check that follows covers only the members that are marked as within it. On 24 measured vertical ionisation energies of transition metals' compounds (d⁰ and d¹⁰ halides and oxides, metallocenes and two carbonyls), ωB97M-V is off by a mean of 0.22 eV (2.3%), which passes the limit of 5% that was set beforehand, as do its trends."], "members": [{"member": "ZrCp", "note": "The doublet of ZrCp lies too close to its quartet to be sure of its spin.", "ωB97M-V": 5.34, "PBE0-D3(BJ)": 5.48, "r²SCAN-D4": 5.49, "B2GP-PLYP-D3(BJ)": 5.32, "CCSD(T)": 5.43}, {"member": "ZrCpBr", "ωB97M-V": 6.26, "PBE0-D3(BJ)": 6.36, "r²SCAN-D4": 6.46, "B2GP-PLYP-D3(BJ)": 6.34, "CCSD(T)": 6.43}, {"member": "ZrCpBr2", "ωB97M-V": 6.95, "PBE0-D3(BJ)": 6.89, "r²SCAN-D4": 6.88, "B2GP-PLYP-D3(BJ)": 6.83, "CCSD(T)": 6.92}, {"member": "ZrCpBr3", "ωB97M-V": 9.6, "PBE0-D3(BJ)": 9.24, "r²SCAN-D4": 9.04, "B2GP-PLYP-D3(BJ)": 9.48}], "agreement": {"margin": 0.05, "all methods": {"on_each_member's_sign": {"agree": 4, "disagree": 0}, "on_each_pair's_order": {"agree": 6, "disagree": 0}}, "PBE0-D3(BJ) against ωB97M-V": {"on_each_member's_sign": {"agree": 4, "disagree": 0}, "on_each_pair's_order": {"agree": 6, "disagree": 0}, "mean_difference": -0.045, "mean_absolute_difference_as_percent_of_the_mean_size": 2.3, "mean_absolute_difference_in_changes_between_members_as_percent_of_their_mean_size": 12.3}, "r²SCAN-D4 against ωB97M-V": {"on_each_member's_sign": {"agree": 4, "disagree": 0}, "on_each_pair's_order": {"agree": 6, "disagree": 0}, "mean_difference": -0.07, "mean_absolute_difference_as_percent_of_the_mean_size": 3.5, "mean_absolute_difference_in_changes_between_members_as_percent_of_their_mean_size": 18.6}, "B2GP-PLYP-D3(BJ) against ωB97M-V": {"on_each_member's_sign": {"agree": 4, "disagree": 0}, "on_each_pair's_order": {"agree": 6, "disagree": 0}, "mean_difference": -0.045, "mean_absolute_difference_as_percent_of_the_mean_size": 1.2, "mean_absolute_difference_in_changes_between_members_as_percent_of_their_mean_size": 5.2}, "CCSD(T) against ωB97M-V": {"on_each_member's_sign": {"agree": 3, "disagree": 0}, "on_each_pair's_order": {"agree": 3, "disagree": 0}, "mean_difference": 0.0767, "mean_absolute_difference_as_percent_of_the_mean_size": 1.6, "mean_absolute_difference_in_changes_between_members_as_percent_of_their_mean_size": 12.4}}}, {"quantity": "the adiabatic ionisation energy, in eV", "methods_and_checks": ["Single points in PySCF, in a triple-zeta basis with diffuse functions (quadruple zeta for CCSD(T)), on ωB97X-D3(BJ) structures, with a shared spin–orbit shift and, unless the value is vertical, zero-point energy. A member may never have been made. Each ion has the lowest form that any start reached. Other isomers weren't searched for, and may lie lower. The check that follows covers only the members that are marked as within it. On 23 measured adiabatic ionisation energies of transition metals' compounds (small oxides, carbonyls, Cp compounds and three monofluorides), ωB97M-V is off by a mean of 0.22 eV (2.9%), which passes the limit of 5% that was set beforehand, as do its trends."], "members": [{"member": "ZrCp", "note": "The doublet of ZrCp lies too close to its quartet to be sure of its spin.", "ωB97M-V": 5.34, "PBE0-D3(BJ)": 5.48, "r²SCAN-D4": 5.5, "B2GP-PLYP-D3(BJ)": 5.32, "CCSD(T)": 5.44}, {"member": "ZrCpBr", "ωB97M-V": 6.24, "PBE0-D3(BJ)": 6.33, "r²SCAN-D4": 6.43, "B2GP-PLYP-D3(BJ)": 6.33, "CCSD(T)": 6.41}, {"member": "ZrCpBr2", "ωB97M-V": 6.89, "PBE0-D3(BJ)": 6.82, "r²SCAN-D4": 6.84, "B2GP-PLYP-D3(BJ)": 6.78, "CCSD(T)": 6.88}, {"member": "ZrCpBr3", "ωB97M-V": 9.23, "PBE0-D3(BJ)": 9.02, "r²SCAN-D4": 8.88, "B2GP-PLYP-D3(BJ)": 9.17}], "agreement": {"margin": 0.05, "all methods": {"on_each_member's_sign": {"agree": 4, "disagree": 0}, "on_each_pair's_order": {"agree": 6, "disagree": 0}}, "PBE0-D3(BJ) against ωB97M-V": {"on_each_member's_sign": {"agree": 4, "disagree": 0}, "on_each_pair's_order": {"agree": 6, "disagree": 0}, "mean_difference": -0.0125, "mean_absolute_difference_as_percent_of_the_mean_size": 1.8, "mean_absolute_difference_in_changes_between_members_as_percent_of_their_mean_size": 9.8}, "r²SCAN-D4 against ωB97M-V": {"on_each_member's_sign": {"agree": 4, "disagree": 0}, "on_each_pair's_order": {"agree": 6, "disagree": 0}, "mean_difference": -0.0125, "mean_absolute_difference_as_percent_of_the_mean_size": 2.7, "mean_absolute_difference_in_changes_between_members_as_percent_of_their_mean_size": 14.9}, "B2GP-PLYP-D3(BJ) against ωB97M-V": {"on_each_member's_sign": {"agree": 4, "disagree": 0}, "on_each_pair's_order": {"agree": 6, "disagree": 0}, "mean_difference": -0.025, "mean_absolute_difference_as_percent_of_the_mean_size": 1.0, "mean_absolute_difference_in_changes_between_members_as_percent_of_their_mean_size": 5.2}, "CCSD(T) against ωB97M-V": {"on_each_member's_sign": {"agree": 3, "disagree": 0}, "on_each_pair's_order": {"agree": 3, "disagree": 0}, "mean_difference": 0.0867, "mean_absolute_difference_as_percent_of_the_mean_size": 1.5, "mean_absolute_difference_in_changes_between_members_as_percent_of_their_mean_size": 11.6}}}, {"quantity": "the adiabatic electron affinity, in eV", "methods_and_checks": ["Single points in PySCF, in a triple-zeta basis with diffuse functions (quadruple zeta for CCSD(T)), on ωB97X-D3(BJ) structures, with a shared spin–orbit shift and, unless the value is vertical, zero-point energy. A member may never have been made. Each ion has the lowest form that any start reached. Other isomers weren't searched for, and may lie lower. The check that follows covers only the members that are marked as within it. On 36 measured adiabatic electron affinities of transition metals' compounds (mostly oxides and carbonyls, with only two halides), ωB97M-V is off by a mean of 0.20 eV (9.8%), which passes the limit of 12% that was set beforehand, as do its trends."], "members": [{"member": "ZrCp", "note": "The doublet of ZrCp lies too close to its quartet to be sure of its spin. In ωB97M-V, ZrCp⁻ is a mixture of spins (⟨S²⟩ is 2.20, against 2.00 for a pure triplet), and no energy is corrected for that.", "ωB97M-V": 0.64, "PBE0-D3(BJ)": 0.61, "r²SCAN-D4": 0.65, "B2GP-PLYP-D3(BJ)": 0.67, "CCSD(T)": 0.88}, {"member": "ZrCpBr", "note": "The doublet of ZrCpBr⁻ lies too close to its quartet to be sure of its spin.", "ωB97M-V": 0.75, "PBE0-D3(BJ)": 0.91, "r²SCAN-D4": 0.96, "B2GP-PLYP-D3(BJ)": 0.77, "CCSD(T)": 0.86}, {"member": "ZrCpBr2", "note": "The singlet of ZrCpBr2⁻ lies too close to its triplet to be sure of its spin.", "ωB97M-V": 1.12, "PBE0-D3(BJ)": 1.14, "r²SCAN-D4": 1.15, "B2GP-PLYP-D3(BJ)": 1.02, "CCSD(T)": 1.09}, {"member": "ZrCpBr3", "ωB97M-V": 1.44, "PBE0-D3(BJ)": 1.35, "r²SCAN-D4": 1.32, "B2GP-PLYP-D3(BJ)": 1.22}], "agreement": {"margin": 0.05, "all methods": {"on_each_member's_sign": {"agree": 4, "disagree": 0}, "on_each_pair's_order": {"agree": 5, "disagree": 0, "too_close_to_tell": 1}}, "PBE0-D3(BJ) against ωB97M-V": {"on_each_member's_sign": {"agree": 4, "disagree": 0}, "on_each_pair's_order": {"agree": 6, "disagree": 0}, "mean_difference": 0.015, "mean_absolute_difference_as_percent_of_the_mean_size": 7.6, "mean_absolute_difference_in_changes_between_members_as_percent_of_their_mean_size": 28.9}, "r²SCAN-D4 against ωB97M-V": {"on_each_member's_sign": {"agree": 4, "disagree": 0}, "on_each_pair's_order": {"agree": 6, "disagree": 0}, "mean_difference": 0.0325, "mean_absolute_difference_as_percent_of_the_mean_size": 9.4, "mean_absolute_difference_in_changes_between_members_as_percent_of_their_mean_size": 36.5}, "B2GP-PLYP-D3(BJ) against ωB97M-V": {"on_each_member's_sign": {"agree": 4, "disagree": 0}, "on_each_pair's_order": {"agree": 6, "disagree": 0}, "mean_difference": -0.0675, "mean_absolute_difference_as_percent_of_the_mean_size": 9.4, "mean_absolute_difference_in_changes_between_members_as_percent_of_their_mean_size": 31.4}, "CCSD(T) against ωB97M-V": {"on_each_member's_sign": {"agree": 3, "disagree": 0}, "on_each_pair's_order": {"agree": 2, "disagree": 0, "too_close_to_tell": 1}, "mean_difference": 0.107, "mean_absolute_difference_as_percent_of_the_mean_size": 15.1, "mean_absolute_difference_in_changes_between_members_as_percent_of_their_mean_size": 56.2}}}, {"quantity": "the peak of the total cross section for ionisation by electrons, in Å²", "methods_and_checks": ["The binary-encounter-Bethe (BEB) model, on PySCF's Hartree–Fock orbitals with its threshold moved to DFT's ionisation energy, or on G₀W₀'s levels from ωB97X-D3(BJ). Both have core potentials beyond Ne. On 1 measured peak cross section of a transition metal's compound, BEB on Hartree–Fock's levels is off by 0.30 Å² (2.0%), but that is too few to judge."], "members": [{"member": "ZrCp", "note": "The doublet of ZrCp lies too close to its quartet to be sure of its spin.", "BEB on Hartree–Fock's levels": 18.8, "BEB on G₀W₀'s levels": 20.4}, {"member": "ZrCpBr", "BEB on Hartree–Fock's levels": 19.8, "BEB on G₀W₀'s levels": 22.2}, {"member": "ZrCpBr2", "BEB on Hartree–Fock's levels": 22.5, "BEB on G₀W₀'s levels": 25.3}, {"member": "ZrCpBr3", "BEB on Hartree–Fock's levels": 25.3, "BEB on G₀W₀'s levels": 28.8}], "agreement": {"BEB on G₀W₀'s levels against BEB on Hartree–Fock's levels": {"on_each_member's_sign": {"agree": 4, "disagree": 0}, "on_each_pair's_order": {"agree": 6, "disagree": 0}, "mean_difference": 2.57, "mean_absolute_difference_as_percent_of_the_mean_size": 11.9, "mean_absolute_difference_in_changes_between_members_as_percent_of_their_mean_size": 27.5}}}, {"quantity": "the mean static electronic polarisability, in Å³", "methods_and_checks": ["ωB97M-V without its VV10 term, in PySCF, with all electrons in x2c-TZVPPall and diffuse functions. The polarisability is the electronic part alone, from the dipole in small static fields. The check that follows covers only the members that are marked as within it. On 16 measured polarisabilities (of hydrides, halides, three metallocenes and OsO4), ωB97M-V is off by a mean of 0.31 Å³ (3.6%), which passes the limit of 6% that was set beforehand, as do its trends."], "members": [{"member": "ZrCp", "note": "The doublet of ZrCp lies too close to its quartet to be sure of its spin.", "ωB97M-V": 30.4}, {"member": "ZrCpBr", "ωB97M-V": 18.7}, {"member": "ZrCpBr2", "ωB97M-V": 20.1}, {"member": "ZrCpBr3", "ωB97M-V": 23.1}]}]}